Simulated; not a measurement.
{"formula": "SrPtSb", "space_group": "P-6m2", "property": "thermal expansion", "method": {"name": "the quasi-harmonic approximation to first order (Grüneisen's relation), by finite displacements in r²SCAN+rVV10", "program": "The DFT code for the forces and stresses, with our own scripts for the phonons and their sums", "known_error": "In our test of r²SCAN on 24 metals, mostly elements, the mean coefficient near 300 K was typically 10% from the measured one, and nine in ten were within 27%, while along an axis r²SCAN and PBEsol differed by up to 7 × 10⁻⁶/K in seven metals, and by 17 in a layered one."}, "notes": ["The phonons are frozen waves at 16 special wavevectors, in supercells of up to 18 atoms, with the crystal pulled and pushed by up to 0.8%.", "The modes and the stiffness are kept as at 0 K, so above 300 K a real crystal's coefficient usually rises further than these do.", "The full quasi-harmonic approximation, which lets the crystal soften as it swells, is no surer than the first order. Here the full approximation takes each frequency as a straight line in the strain. In our test on seven cubic crystals, a fifth to a third of its rise over the first-order value came from that simplification.", "The listed modes are at the volume of 0 K, and their Grüneisen parameters are for pressure from all sides. A single mode's is less sure than a group's, above all at a low frequency.", "In a metal the axes are much less sure than their mean.", "Left out are defects, melting and other changes of phase, and any anharmonicity beyond the modes' shift with strain.", "A mean coefficient is over the directions, and at one temperature unless a range is named. The bulk moduli are Reuss's bound. Those at 0 and 300 K are the static lattice's at those temperatures' volumes, so they have only the softening that comes from swelling. The modes are grouped by frequency, and their Grüneisen parameters are weighted by heat capacity. Those, the thermal pressures and any compliances are at the volume of 0 K with zero-point motion, and the mean coefficient is the thermal pressure over three times the modulus there.", "Wavevectors q are in the reciprocal axes of the conventional cell.", "The values leave out spin–orbit coupling.", "The remaining notes are on the crystal's structure and ground state.", "A real form can lie above another if it is made at high pressure or temperature. DFT can also misrank two forms, as r²SCAN puts rutile above anatase, and hcp Co above bcc."], "caution": "Some of these results are doubtful; see the notes after them.", "values": {"mean_linear_expansion_at_300_K_1e-6_per_K": 12.2, "expansion_by_axis_at_300_K_1e-6_per_K": {"a": 5.7, "b": 5.7, "c": 25}, "thermal_pressure_by_axis_at_300_K_MPa_per_K": {"a": 2.4, "b": 2.4, "c": 2.1}, "compliances_at_0_K_per_TPa": {"S11 + S12": 5.09, "S13": -3.17, "S33": 19.5}, "mean_linear_expansion_by_temperature_1e-6_per_K": {"100 K": 10.1, "200 K": 11.8, "300 K": 12.2, "400 K": 12.4, "500 K": 12.5, "700 K": 12.7, "1000 K": null, "1300 K": null}, "mean_linear_expansion_from_300_to_1000_K_1e-6_per_K": null, "fully_quasi_harmonic_expansion_at_300_K_1e-6_per_K": 13.0, "electrons_part_of_expansion_1e-6_per_K": 0.2, "mean_gruneisen_parameter_at_300_K": 1.4, "mean_frequency_by_third_of_the_modes_cm-1": {"lowest": 53, "middle": 98, "highest": 165}, "gruneisen_parameter_by_third_of_the_modes": {"lowest": 1.0, "middle": 1.8, "highest": 1.4}, "part_of_mean_expansion_by_third_of_the_modes_1e-6_per_K": {"lowest": 3.0, "middle": 5.3, "highest": 3.8}, "thermal_pressure_at_300_K_MPa_per_K": 2.2, "zero_point_swelling_percent_of_volume": 0.28, "volume_at_300_K_Å3_per_atom": 26.85, "density_at_300_K_g_per_cm3": 8.34, "static_bulk_modulus_GPa": 59, "bulk_modulus_at_0_K_GPa": 59, "bulk_modulus_at_300_K_GPa": 57, "heat_capacity_at_constant_pressure_at_300_K_J_per_K_mol_atoms": 25.0, "specific_heat_at_300_K_J_per_g_K": 0.186, "electrons_part_of_heat_capacity_J_per_K_mol_atoms": 0.3, "calculated_wavevectors": [{"at": "q = (1/6, 0, 0)", "percent_of_zone": 3.7, "modes_as_cm-1_and_gruneisen_parameter": [[24, 0.8], [26, 2.0], [58, 1.0], [69, 2.2], [98, 2.4], [100, 2.1], [130, 1.8], [187, 0.86], [190, 1.01]]}, {"at": "M", "percent_of_zone": 1.9, "modes_as_cm-1_and_gruneisen_parameter": [[45, 2.0], [57, 2.3], [70, 1.6], [95, 1.9], [98, 1.1], [114, 2.1], [120, 1.3], [171, 0.91], [194, 1.19]]}, {"at": "q = (1/6, 1/6, 0)", "percent_of_zone": 3.7, "modes_as_cm-1_and_gruneisen_parameter": [[42, 1.2], [44, 1.9], [66, 2.0], [84, 1.6], [97, 2.0], [104, 1.7], [124, 1.9], [181, 1.03], [192, 1.06]]}, {"at": "q = (1/3, 1/6, 0)", "percent_of_zone": 7.4, "modes_as_cm-1_and_gruneisen_parameter": [[53, 1.8], [57, 2.1], [69, 1.7], [93, 1.9], [96, 1.3], [113, 2.1], [117, 1.4], [178, 1.11], [193, 1.12]]}, {"at": "q = (1/6, 0, 1/6)", "percent_of_zone": 7.4, "modes_as_cm-1_and_gruneisen_parameter": [[33, 1.7], [33, 0.0], [61, 1.8], [72, 1.6], [96, 2.5], [98, 2.3], [128, 1.9], [187, 1.0], [189, 1.01]]}, {"at": "q = (1/2, 0, 1/6)", "percent_of_zone": 3.7, "modes_as_cm-1_and_gruneisen_parameter": [[48, 2.1], [56, 1.1], [60, 0.9], [95, 2.0], [105, 1.2], [111, 2.2], [122, 1.5], [177, 1.03], [193, 1.13]]}, {"at": "q = (1/6, 1/6, 1/6)", "percent_of_zone": 7.4, "modes_as_cm-1_and_gruneisen_parameter": [[41, 0.6], [48, 1.4], [64, 1.5], [84, 1.4], [97, 2.1], [104, 1.8], [124, 2.0], [181, 1.01], [191, 1.06]]}, {"at": "q = (1/3, 1/6, 1/6)", "percent_of_zone": 14.8, "modes_as_cm-1_and_gruneisen_parameter": [[51, 1.5], [57, 1.6], [63, 0.9], [94, 1.7], [101, 1.6], [114, 2.0], [118, 1.6], [179, 1.14], [194, 1.13]]}, {"at": "q = (1/6, 0, 1/3)", "percent_of_zone": 7.4, "modes_as_cm-1_and_gruneisen_parameter": [[46, 2.2], [49, 0.6], [61, 1.2], [72, 0.9], [93, 2.5], [99, 2.3], [124, 2.2], [187, 1.01], [189, 0.95]]}, {"at": "q = (1/2, 0, 1/3)", "percent_of_zone": 3.7, "modes_as_cm-1_and_gruneisen_parameter": [[49, -2.9], [54, 2.0], [57, 1.3], [94, 2.3], [102, 1.8], [113, 1.4], [121, 1.8], [177, 1.34], [191, 1.1]]}, {"at": "q = (1/6, 1/6, 1/3)", "percent_of_zone": 7.4, "modes_as_cm-1_and_gruneisen_parameter": [[47, 0.5], [55, 1.0], [61, 0.3], [82, 1.2], [96, 2.2], [108, 2.1], [122, 2.1], [183, 1.02], [190, 1.05]]}, {"at": "q = (1/3, 1/6, 1/3)", "percent_of_zone": 14.8, "modes_as_cm-1_and_gruneisen_parameter": [[48, -1.2], [55, 1.3], [59, 1.1], [95, 1.9], [105, 1.5], [115, 2.0], [120, 1.9], [179, 1.09], [194, 1.18]]}, {"at": "q = (1/6, 0, 1/2)", "percent_of_zone": 3.7, "modes_as_cm-1_and_gruneisen_parameter": [[52, 2.2], [58, 0.4], [62, 1.4], [72, 0.5], [90, 2.5], [102, 2.1], [122, 2.2], [188, 0.91], [189, 0.93]]}, {"at": "L", "percent_of_zone": 1.9, "modes_as_cm-1_and_gruneisen_parameter": [[49, -2.9], [57, 1.8], [61, 1.2], [95, 2.4], [98, 1.8], [115, 1.1], [122, 2.0], [179, 1.4], [191, 1.08]]}, {"at": "q = (1/6, 1/6, 1/2)", "percent_of_zone": 3.7, "modes_as_cm-1_and_gruneisen_parameter": [[53, 2.0], [56, -0.2], [63, 0.3], [82, 1.1], [94, 2.4], [113, 2.1], [120, 2.2], [184, 1.03], [190, 1.07]]}, {"at": "q = (1/3, 1/6, 1/2)", "percent_of_zone": 7.4, "modes_as_cm-1_and_gruneisen_parameter": [[50, -2.2], [55, 2.2], [61, 0.8], [98, 2.2], [103, 1.4], [116, 1.8], [121, 2.1], [179, 1.04], [195, 1.21]]}]}, "structure": {"cell": {"a": 4.514, "c": 4.512}, "sites": [["Sr", "1a", 0, 0, 0], ["Pt", "1d", "1/3", "2/3", 0.5], ["Sb", "1f", "2/3", "1/3", 0.5]], "relaxed_in": "r²SCAN+rVV10", "starting_structure": "a calculated one from the Materials Project"}, "ground_state": {"method": "r²SCAN+rVV10", "program": "dft", "energy_above_hull_meV_per_atom": 6, "magnetic_order": "none"}, "notes_on_the_results": {"notes": ["As a check, a set that samples the zone more coarsely (8 special wavevectors, in supercells of up to 36 atoms) gives a mean coefficient of 12.1 × 10⁻⁶/K and a mean Grüneisen parameter of 1.39, both at 300 K. Along an axis the two sets' coefficients differ by up to 0.9 × 10⁻⁶/K. Both sets were chosen by the learned potentials PET-OMAD and PET-MAD, which give 7.2 and 34.5 × 10⁻⁶/K for the mean coefficient at 300 K, on structures that the potentials relaxed and DFT didn't.", "By 1000 K its length along an axis has changed by over 1.7%, beyond which this first-order theory isn't trusted. At face value, and if the crystal stays solid, its mean coefficients in 10⁻⁶/K are 12.9 at 1000 K, 13.1 at 1300 K and an average of 12.6 from 300 to 1000 K, none of which is counted as a result.", "In the coarser set of wavevectors, the Grüneisen parameters of the groups of modes differ by up to 0.04, and their mean frequencies by up to 1%.", "Modes with a negative Grüneisen parameter cancel 4% of what the rest adds to the mean coefficient. In the coarser set that share is 3%.", "In DFT the crystal has no imaginary mode at the wavevectors that were calculated for these numbers, near the volume that zero-point motion gives it. The electrons are smeared by 0.25 eV, which can hide an instability that comes from states near the Fermi level. The crystal is stable throughout the zone in the learned potentials PET-OMAD, PET-MAD and PET-OMat, on structures that the potentials relaxed and DFT didn't.", "A separate calculation of its harmonic spectrum, by frozen waves, found no imaginary mode at its own wavevectors.", "The remaining notes are on the crystal's structure and ground state.", "The crystal lies 6 meV per atom above another structure of this formula, one from Alexandria in space group I4_1md."]}, "run_times": {"this_property": ["The learned potential PET-OMAD, relaxation, and quasi-harmonic phonons in supercells (3-atom unit cell): 44 s on 4 vCPUs (AMD EPYC).", "The learned potential PET-MAD, relaxation, and quasi-harmonic phonons in supercells (3-atom unit cell): 59 s on 4 vCPUs (AMD EPYC).", "The learned potential PET-OMat, relaxation, and quasi-harmonic phonons in supercells (3-atom unit cell): 42 s on 4 vCPUs (AMD EPYC).", "r²SCAN+rVV10 single point, 42 runs: from 22 s (3 atoms, 13×13×13 k-mesh) to 44 s (6 atoms, 210 k-points) on 4 vCPUs (Intel Xeon), summing to 23 min.", "r²SCAN+rVV10 single point, 352 runs: from 8 s (12 atoms, 96 k-points) to 2.4 min (36 atoms, 36 k-points) on 16 vCPUs, summing to 3.4 h.", "Together these used 56 vCPU-hours."]}}